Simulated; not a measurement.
{"material": "amorphous SiO₂/largely crystalline HfO₂ with an oxide layer of 75% Ga and 25% Pr", "family": "dipole layers between amorphous silica and largely crystalline hafnia", "design": {"dopant": "Ga", "codopant": "Pr", "share": 25}, "added_cations_1e14_per_cm2": {"Ga": 5.44, "Pr": 1.81}, "method": "Learned potentials made this structure. NEP89 quenched the two films, and PET-MAD relaxed them, and then, with every mass set to 25 u, melted the middle of the stack at 5000 K, held it at 3200 K for 4.5 ps, cooled it to 1400 K in 9 ps and then to 100 K, and relaxed it. r²SCAN in our DFT code at 500 eV (PAW, Γ point, dipole correction) then relaxed it for up to 12 steps, towards 0.12 eV/Å. Atoms tagged 0 stayed where the potentials put them, and those tagged 2 moved as one body. The undoped stacks' and crystalline oxides' values were calculated beforehand in our DFT code, with the same PAW files. A threshold shift is the vacuum step of a blank, which is the same stack with a layer of HfO₂, less this stack's. The learned potential is poor for open 4f shells, so it melted La in place of Pr, and only the DFT relaxation tells the two apart. There Pr is trivalent, with its 4f electrons held in the core, so their levels are left out of the gap.", "check_against_measurements": "This method missed its check: for six elements, differences between mean shifts were 0.32 V off, where 0.25 was allowed and predicting no change gives 0.44. That supports a large change's direction, and not its size. The other quantities are unchecked. No measured shift was compared for Ga. No measured shift was compared for Pr.", "limits": "There is no silicon channel, gate metal or fixed charge, and the layer was put at the interface by hand. The potentials have no explicit long-range electrostatics. PET-MAD's energies favour large dipoles more than r²SCAN's do, so it probably exaggerates differences between layers. The slab's free faces can set its gap. The melt's height is fixed by an assumed volume for each oxide, which the added thickness mostly repeats.", "note": "This is one small glass. Its step scatters from glass to glass by 0.6 to 1.2 V, depending on the layer, so only the mean of many is a prediction. A state's shares are as our DFT code divides it among the atoms, and another division would give other shares.", "caution": "Some of these results are doubtful; see the notes after them.", "zero_of_the_shifts": "The blank only adds HfO₂ to HfO₂, which should shift nothing, yet its vacuum step lies 0.26 ± 0.05 V from that of the stack with no layer, for an unknown cause. So the zero of these shifts is unsure by about that much, and those from the blank were mostly more negative than the measured ones. This layer's mean shift is negative from the blank and positive from the stack with no layer, so the calculation doesn't show which way it moves a threshold.", "threshold_shift_of_all_cells_V": {"mean": -0.034, "standard_error": 0.068, "cells": 127, "mean_from_the_stack_with_no_layer": 0.227}, "r2SCAN": {"vacuum_step_hafnia_less_silica_eV": -2.181, "slab_gap_eV": 3.872, "highest_filled_state_shares": {"O": 0.96, "Si": 0.03, "Hf": 0.0, "Ga": 0.0, "Pr": 0.0}, "lowest_empty_state_shares": {"O": 0.53, "Si": 0.01, "Hf": 0.29, "Ga": 0.16, "Pr": 0.01}, "threshold_shift_V": 0.491, "largest_force_left_eV_per_angstrom": 0.1, "dopants": {"Ga": {"effective_coordination_number": 4.19, "oxygen_bond_angstrom": 1.875, "share_of_its_oxygens_on_Si": 0.33, "share_of_its_oxygens_on_Hf": 0.56}, "Pr": {"effective_coordination_number": 4.76, "oxygen_bond_angstrom": 2.319, "share_of_its_oxygens_on_Si": 0.45, "share_of_its_oxygens_on_Hf": 0.64}}, "Si_O_Si_bridges": 43, "oxygens_on_one_Si": 10, "O_O_bonds": 0}, "structure_from_the_learned_potentials": {"cell_angstrom": [10.5, 10.5, 29.0], "elements": "O O O O O O O O O Si O O Si Si O Si Si Si O O O O O O O Si O O O O O Si O O O O O O O O O O Si Si Si O Si O O O Si O O O Si Si O O Si Si Si O Si O Si Si O O Si O Si Si O Hf O O O O O O O Hf Hf O O O Hf Hf O Hf O O O Hf Hf O Hf O O O Hf O O O O O O Hf O O O O Hf O O Hf O Hf Hf O O O O Hf O Hf O O O O O Hf O Hf Hf O Hf Hf O Hf O Hf O O Ga Ga O Ga Pr O O Ga O O O O O Ga O Ga O O Pr O", "tags": "10010001001010111010110111011000110111100011001000000010111011111011000022212112122111212112221111111212121121222111112212211211122222122122212211111111111111111111", "positions_angstrom": [[2.616, 2.411, 10.617], [7.977, 2.748, 7.006], [0.426, 9.484, 7.588], [5.711, 1.733, 15.713], [2.584, 2.646, 5.878], [4.185, 0.449, 6.34], [9.515, 9.741, 5.402], [9.494, 9.625, 9.971], [2.039, 4.202, 7.905], [7.746, 1.691, 8.202], [2.019, 0.364, 14.199], [6.371, 1.012, 7.745], [2.463, 1.102, 9.649], [0.568, 9.525, 5.962], [10.148, 5.268, 12.479], [5.255, 4.842, 9.768], [2.28, 7.327, 10.715], [9.56, 9.828, 8.376], [7.171, 0.815, 12.044], [1.297, 8.131, 5.465], [8.529, 6.05, 10.358], [3.806, 0.253, 9.933], [8.597, 4.931, 5.765], [3.201, 8.214, 9.721], [7.484, 2.178, 9.712], [3.878, 2.938, 11.507], [0.085, 3.268, 6.377], [2.774, 6.079, 15.64], [5.355, 5.77, 11.106], [8.351, 9.051, 7.621], [9.152, 0.88, 8.206], [5.559, 10.349, 6.998], [5.921, 3.932, 13.84], [6.118, 5.855, 16.14], [2.138, 6.81, 7.64], [1.169, 0.377, 10.241], [9.54, 1.656, 11.136], [7.783, 3.388, 12.032], [1.742, 5.943, 10.034], [9.245, 4.48, 8.348], [2.243, 1.184, 8.031], [7.773, 6.522, 7.716], [8.894, 6.151, 11.959], [4.253, 5.794, 12.304], [9.147, 3.828, 6.84], [1.614, 5.299, 5.582], [7.421, 4.212, 13.392], [8.038, 7.598, 5.379], [1.598, 0.23, 5.629], [6.657, 4.666, 8.975], [1.607, 3.85, 6.386], [4.051, 5.562, 8.898], [10.165, 6.702, 6.745], [6.602, 9.758, 5.858], [7.945, 1.987, 11.256], [1.216, 6.734, 6.305], [4.391, 1.846, 12.648], [4.869, 6.341, 13.673], [4.451, 9.266, 9.68], [2.69, 1.112, 6.462], [0.134, 8.492, 12.452], [3.118, 6.913, 12.015], [10.236, 0.232, 10.937], [5.406, 9.004, 10.944], [2.148, 9.315, 14.574], [8.066, 5.465, 8.896], [4.926, 3.349, 10.33], [10.278, 10.063, 12.406], [8.619, 6.443, 6.343], [5.19, 9.317, 8.23], [2.451, 5.576, 8.653], [8.099, 9.102, 6.009], [5.571, 3.901, 21.804], [4.101, 7.402, 23.191], [2.806, 2.154, 23.566], [4.239, 4.054, 17.498], [5.248, 9.151, 23.617], [10.002, 6.291, 15.431], [3.257, 2.731, 15.293], [8.101, 3.903, 21.614], [4.403, 0.229, 17.805], [6.688, 5.651, 22.094], [1.437, 2.154, 22.091], [6.501, 8.295, 15.306], [1.698, 5.562, 19.999], [1.157, 8.309, 13.702], [1.438, 9.153, 22.089], [3.116, 3.87, 19.434], [10.499, 2.151, 23.618], [3.135, 0.425, 19.468], [4.17, 9.034, 19.701], [2.806, 9.156, 23.564], [2.805, 5.657, 23.565], [4.101, 0.401, 23.194], [8.119, 4.002, 19.507], [1.245, 6.908, 17.916], [5.619, 5.51, 18.119], [4.153, 5.697, 19.54], [1.129, 3.856, 14.812], [9.792, 3.79, 18.405], [5.525, 9.114, 18.267], [2.851, 7.403, 21.606], [4.296, 2.201, 19.389], [5.246, 5.65, 23.616], [6.868, 0.315, 17.956], [8.056, 5.654, 23.57], [7.259, 2.168, 19.992], [5.607, 1.951, 17.618], [0.321, 3.904, 21.804], [9.314, 9.14, 19.715], [0.322, 7.404, 21.804], [10.5, 9.153, 23.617], [9.352, 7.403, 23.196], [1.717, 2.306, 19.92], [1.745, 4.039, 17.778], [4.645, 7.215, 15.367], [9.364, 5.865, 19.567], [7.809, 7.023, 16.04], [4.1, 3.9, 23.194], [8.101, 0.403, 21.612], [1.706, 9.065, 19.861], [8.057, 2.155, 23.571], [8.103, 7.402, 21.612], [0.578, 2.221, 18.005], [1.597, 8.776, 16.033], [6.688, 2.153, 22.096], [6.79, 9.112, 19.936], [1.853, 0.606, 18.032], [6.862, 5.622, 19.896], [2.851, 0.403, 21.608], [5.573, 0.403, 21.804], [9.354, 0.401, 23.195], [0.322, 0.403, 21.8], [1.436, 5.654, 22.09], [2.882, 7.38, 19.392], [5.248, 2.152, 23.621], [6.689, 9.152, 22.094], [8.087, 0.316, 19.562], [5.575, 7.402, 21.803], [9.351, 3.902, 23.198], [8.057, 9.155, 23.569], [8.246, 7.498, 19.437], [2.848, 3.903, 21.61], [10.498, 5.653, 23.619], [10.144, 4.759, 14.25], [4.856, 2.595, 14.351], [9.232, 7.693, 12.443], [1.542, 1.99, 14.886], [5.622, 10.039, 12.826], [6.764, 7.348, 17.989], [7.608, 5.792, 12.922], [2.715, 4.29, 16.12], [0.337, 1.628, 16.178], [3.536, 4.311, 12.342], [3.722, 8.857, 14.499], [9.012, 7.845, 17.39], [8.503, 4.01, 14.584], [0.4, 5.365, 18.665], [4.249, 7.536, 17.554], [1.144, 6.952, 16.001], [0.97, 8.13, 11.13], [6.768, 3.79, 18.022], [0.26, 9.422, 17.906], [9.65, 1.034, 18.661]]}, "structure_after_r2SCAN": {"cell_angstrom": [10.5, 10.5, 29.0], "elements": "O O O O O O O O O Si O O Si Si O Si Si Si O O O O O O O Si O O O O O Si O O O O O O O O O O Si Si Si O Si O O O Si O O O Si Si O O Si Si Si O Si O Si Si O O Si O Si Si O Hf O O O O O O O Hf Hf O O O Hf Hf O Hf O O O Hf Hf O Hf O O O Hf O O O O O O Hf O O O O Hf O O Hf O Hf Hf O O O O Hf O Hf O O O O O Hf O Hf Hf O Hf Hf O Hf O Hf O O Ga Ga O Ga Pr O O Ga O O O O O Ga O Ga O O Pr O", "tags": "10010001001010111010110111011000110111100011001000000010111011111011000022212112122111212112221111111212121121222111112212211211122222122122212211111111111111111111", "positions_angstrom": [[2.578, 2.422, 10.568], [7.977, 2.748, 7.006], [0.426, 9.484, 7.588], [5.718, 1.617, 15.502], [2.584, 2.646, 5.878], [4.185, 0.449, 6.34], [9.515, 9.741, 5.402], [9.467, 9.636, 9.975], [2.039, 4.202, 7.905], [7.746, 1.691, 8.202], [2.037, 0.346, 14.017], [6.371, 1.012, 7.745], [2.45, 1.086, 9.638], [0.568, 9.525, 5.962], [10.141, 5.281, 12.401], [5.254, 4.832, 9.739], [2.265, 7.331, 10.671], [9.56, 9.828, 8.376], [7.184, 0.888, 12.075], [1.297, 8.131, 5.465], [8.498, 6.081, 10.348], [3.793, 0.245, 9.952], [8.597, 4.931, 5.765], [3.191, 8.22, 9.693], [7.483, 2.186, 9.706], [3.854, 2.933, 11.428], [0.085, 3.268, 6.377], [2.765, 6.077, 15.449], [5.371, 5.753, 11.074], [8.351, 9.051, 7.621], [9.152, 0.88, 8.206], [5.559, 10.349, 6.998], [5.923, 3.926, 13.778], [6.132, 5.869, 15.942], [2.138, 6.81, 7.64], [1.154, 0.371, 10.232], [9.543, 1.678, 11.139], [7.794, 3.461, 11.967], [1.728, 5.932, 10.024], [9.245, 4.48, 8.348], [2.243, 1.184, 8.031], [7.773, 6.522, 7.716], [8.88, 6.169, 11.934], [4.238, 5.786, 12.231], [9.147, 3.828, 6.84], [1.614, 5.299, 5.582], [7.424, 4.223, 13.357], [8.038, 7.598, 5.379], [1.598, 0.23, 5.629], [6.657, 4.666, 8.975], [1.607, 3.85, 6.386], [4.051, 5.562, 8.898], [10.165, 6.702, 6.745], [6.602, 9.758, 5.858], [7.947, 2.024, 11.248], [1.216, 6.734, 6.305], [4.37, 1.829, 12.549], [4.882, 6.308, 13.585], [4.448, 9.264, 9.676], [2.69, 1.112, 6.462], [0.125, 8.491, 12.385], [3.102, 6.907, 11.969], [10.219, 0.248, 10.924], [5.408, 8.982, 10.922], [2.161, 9.313, 14.44], [8.066, 5.465, 8.896], [4.91, 3.333, 10.269], [10.293, 10.066, 12.388], [8.619, 6.443, 6.343], [5.19, 9.317, 8.23], [2.451, 5.576, 8.653], [8.099, 9.102, 6.009], [5.585, 3.843, 21.576], [4.115, 7.344, 22.964], [2.82, 2.097, 23.339], [4.231, 4.043, 17.278], [5.262, 9.093, 23.389], [10.0, 6.285, 15.307], [3.259, 2.69, 15.146], [8.115, 3.845, 21.386], [4.426, 0.187, 17.59], [6.702, 5.593, 21.867], [1.451, 2.096, 21.864], [6.431, 8.37, 15.204], [1.693, 5.498, 19.778], [1.163, 8.27, 13.618], [1.452, 9.095, 21.862], [3.121, 3.824, 19.206], [10.513, 2.093, 23.39], [3.153, 0.39, 19.235], [4.186, 8.993, 19.474], [2.82, 9.098, 23.336], [2.819, 5.6, 23.338], [4.115, 0.343, 22.966], [8.117, 3.945, 19.283], [1.25, 6.89, 17.726], [5.629, 5.444, 17.902], [4.159, 5.646, 19.334], [1.148, 3.843, 14.642], [9.827, 3.675, 18.305], [5.541, 9.075, 18.038], [2.865, 7.345, 21.379], [4.314, 2.166, 19.151], [5.26, 5.593, 23.389], [6.898, 0.256, 17.723], [8.07, 5.596, 23.343], [7.259, 2.102, 19.757], [5.648, 1.874, 17.404], [0.335, 3.846, 21.577], [9.32, 9.08, 19.57], [0.336, 7.346, 21.576], [10.514, 9.095, 23.389], [9.366, 7.345, 22.969], [1.743, 2.239, 19.695], [1.73, 4.003, 17.558], [4.612, 7.218, 15.229], [9.348, 5.83, 19.239], [7.773, 7.077, 15.833], [4.114, 3.843, 22.967], [8.115, 0.345, 21.385], [1.724, 9.022, 19.652], [8.071, 2.097, 23.344], [8.117, 7.344, 21.385], [0.586, 2.138, 17.766], [1.638, 8.781, 15.906], [6.702, 2.095, 21.869], [6.793, 9.079, 19.709], [1.882, 0.56, 17.788], [6.871, 5.562, 19.683], [2.865, 0.346, 21.38], [5.587, 0.345, 21.577], [9.368, 0.344, 22.968], [0.336, 0.345, 21.573], [1.45, 5.597, 21.863], [2.911, 7.33, 19.165], [5.262, 2.094, 23.394], [6.703, 9.095, 21.866], [8.112, 0.259, 19.332], [5.589, 7.344, 21.576], [9.365, 3.844, 22.971], [8.071, 9.098, 23.342], [8.246, 7.467, 19.217], [2.862, 3.845, 21.383], [10.512, 5.595, 23.392], [10.14, 4.744, 14.154], [4.859, 2.582, 14.225], [9.22, 7.708, 12.42], [1.558, 1.97, 14.699], [5.569, 10.094, 12.783], [6.755, 7.295, 17.794], [7.622, 5.829, 12.955], [2.69, 4.278, 15.9], [0.31, 1.603, 15.939], [3.527, 4.299, 12.277], [3.735, 8.871, 14.34], [8.964, 7.934, 17.173], [8.514, 3.985, 14.532], [0.416, 5.3, 18.43], [4.23, 7.488, 17.375], [1.15, 6.962, 15.804], [0.943, 8.13, 11.057], [6.784, 3.736, 17.786], [0.298, 9.342, 17.787], [9.683, 0.921, 18.412]]}, "notes_on_the_results": {"known_limit": "Where our DFT code holds a lanthanide's 4f shell in the core, it uses pslibrary's PAW files with an added f projector. That projector was set by agreement with VASP, so a repeat in VASP isn't wholly independent. "}, "run_times": ["melt and quench of 2 cells with the learned potential PET-MAD, 64 runs (164 atoms): 2,189 to 5,315 s each on 4 vCPUs (AMD EPYC, Intel Xeon).", "r²SCAN relaxation in our DFT code, 127 runs (164 atoms): 112 to 1,288 s each on 16 vCPUs (AMD EPYC, Intel Xeon).", "HSE06 single point in our DFT code, 4 runs (164 atoms): 423 to 804 s each on 16 vCPUs (AMD EPYC, Intel Xeon).", "r²SCAN relaxation in our DFT code (164 atoms): 599 s on 16 vCPUs (AMD EPYC)."]}